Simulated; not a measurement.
{"formula": "CuAu2PS4", "space_group": "P1", "property": "band gap", "method": {"name": "HSE06, without phonons or spin–orbit coupling, but for the values that name the coupling", "program": "dft", "known_error": "In our tests on 80 compounds of Cu or Ag, HSE06 missed the measured gap by 0.35 eV on average, and was usually too narrow."}, "notes": ["The change that spin–orbit coupling makes to the gap is from HSE06 made self-consistent with it.", "Coordinates of k are in the reciprocal axes of the conventional cell."], "structure": {"cell": {"a": 5.914, "b": 5.968, "c": 6.129, "alpha": 118.1, "beta": 116.71, "gamma": 90.58}, "sites": [["Cu", "1a", 0, 0, 0], ["Au", "1a", 0.4802, 0.6387, 0.9466], ["Au", "1a", 0.4966, 0.7229, 0.4809], ["P", "1a", 0.7648, 0.2374, 0.4895], ["S", "1a", 0.0365, 0.5904, 0.6863], ["S", "1a", 0.4127, 0.2654, 0.2027], ["S", "1a", 0.697, 0.1824, 0.7728], ["S", "1a", 0.9074, 0.936, 0.291]], "relaxed_in": "r²SCAN", "starting_structure": "a calculated one from the Alexandria database"}, "values": {"band_gap_eV": 1.77, "gap_type": "indirect", "valence_top_at": "zone-boundary point k = (0.5, −0.5, 0)", "conduction_bottom_at": "Γ", "least_direct_gap_eV": 2.21, "least_direct_gap_at": "zone-boundary point k = (0.5, −0.5, 0)", "band_gap_with_spin_orbit_eV": 1.65, "least_direct_gap_with_spin_orbit_eV": 2.11}, "ground_state": {"method": "r²SCAN", "program": "dft", "energy_above_hull_meV_per_atom": 57, "band_gap_eV": 1.3, "band_gap_with_spin_orbit_eV": 1.18, "magnetic_order": "none"}, "run_times": {"this_property": ["HSE06 single point with band energies, 2 runs (8 atoms): 10 s (3×3×3 k-mesh, bands at 3 k-points) and 32 s (5×5×5 k-mesh, bands at 6 k-points) on 16 vCPUs (AMD EPYC).", "HSE06+SOC single point with band energies (8 atoms, 3×3×3 k-mesh, bands at 3 k-points): 66 s on 16 vCPUs (AMD EPYC).", "Together these used 29 vCPU-minutes."]}}